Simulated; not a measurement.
{"formula": "Rb2KTlCl6", "space_group": "P2_1/c", "property": "Bader charges", "method": {"name": "r²SCAN+rVV10, with Bader's analysis of the density", "program": "our DFT code", "known_error": "In our tests on over 100 crystals, our DFT code's and VASP's mean charges of an element differed by 0.01 e in the median, and by about 0.3 e at most, in perchlorates, where our DFT code's match a calculation with all the electrons."}, "notes": ["A Bader charge is not an oxidation state: in a salt it's usually smaller, and in an alloy it also counts how the atoms share the space.", "Our own script averages the atoms' charges, and gives any maximum of the density on a bond between two like atoms of a non-metal or metalloid to those atoms.", "The values leave out spin–orbit coupling.", "The remaining notes are on the crystal's structure and ground state.", "The gap of a halide in r²SCAN+rVV10 is typically 25 to 35% too narrow, by our tests."], "structure": {"cell": {"a": 7.334, "b": 7.919, "c": 12.982, "beta": 124.19}, "sites": [["Rb", "4e", 0.2235, 0.0797, 0.7525], ["K", "2a", 0, 0, 0], ["Tl", "2d", 0.5, 0, 0.5], ["Cl", "4e", 0.1599, 0.1731, 0.4535], ["Cl", "4e", 0.2809, 0.717, 0.449], ["Cl", "4e", 0.3676, 0.0252, 0.2692]], "relaxed_in": "r²SCAN+rVV10", "starting_structure": "a calculated one from the Alexandria database"}, "values": {"mean_charges_e": {"Rb": 0.88, "K": 0.85, "Tl": 1.42, "Cl": -0.67}, "mean_basin_volumes_Å3": {"Rb": 28.7, "K": 20.3, "Tl": 17.4, "Cl": 35.3}}, "ground_state": {"method": "r²SCAN+rVV10", "program": "our DFT code", "energy_above_hull_meV_per_atom": 15, "magnetic_order": "none"}, "run_times": {"this_property": ["Our DFT code, r²SCAN+rVV10 single point with Bader charges (20 atoms, 72 k-points): 30 s on 16 vCPUs (Intel Xeon)."]}}